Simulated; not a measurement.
{"formula": "Sc4Mg3In", "space_group": "R-3m", "property": "relaxed structure and formation energy", "method": {"name": "r²SCAN", "program": "dft", "known_error": "On alloys and other crystals with few anions or none in our tests, it missed measured formation enthalpies by 0.05 eV per atom and volumes by 1.5% on average. Its competing phases and elements may have used any of our builds. Put on one zero, their energies agreed within 0.13 meV per atom in nine of ten, but about one magnetic run in fifty ended in another state."}, "notes": ["A learned potential took the relaxation's first steps, and DFT finished it. No distortion of lower symmetry was looked for, except any that an order of spins or orbitals brings, so the crystal may be unstable against one.", "The hull is built from a list of measured and predicted phases of these elements, in the same method. Most of those were relaxed by a learned potential and then loosely by DFT, which in a few left the potential's cell as it was.", "In our tests the cohesive energies of 22 transition metals missed by 0.4 eV per atom on average, and a compound carries its elements' errors in proportion.", "The states at the Fermi level are averaged over about 0.1 eV.", "A label such as Sc1 counts that element's sites, in the structure's order.", "The formation energy is relative to hcp Sc (ferromagnetic in r²SCAN, unlike the real metal; the moments lower that metal by about 40 meV per Sc atom), hcp Mg and tetragonal In."], "structure": {"cell": {"a": 5.05, "c": 24.795}, "sites": [["Sc", "6c", 0, 0, 0.1252], ["Sc", "6c", 0, 0, 0.3755], ["Mg", "3a", 0, 0, 0], ["Mg", "6c", 0, 0, 0.2525], ["In", "3b", 0, 0, 0.5]], "relaxed_in": "r²SCAN", "before_relaxation": {"source": "a calculated one from the Alexandria database", "space_group": "R-3m", "cell": {"a": 5.05, "c": 24.804}, "sites": [["Sc", "6c", 0, 0, 0.125], ["Sc", "6c", 0, 0, 0.3751], ["Mg", "3a", 0, 0, 0], ["Mg", "6c", 0, 0, 0.2523], ["In", "3b", 0, 0, 0.5]]}}, "values": {"formation_energy_eV_per_atom": -0.199, "energy_above_hull_meV_per_atom": 9, "cohesive_energy_eV_per_atom": 3.15, "band_gap_eV": 0.0, "states_at_fermi_level_per_eV_per_atom": 0.96, "unenhanced_sommerfeld_coefficient_mJ_per_K2_per_mol_of_atoms": 2.26, "density_g_per_cm3": 3.34, "volume_Å3_per_atom": 22.82, "magnetic_order": "none", "dimensions_of_bonding": 3, "is_polar": false, "nearest_neighbours_Å": {"Sc–Mg": 3.05, "Sc–In": 3.09}, "neighbours": {"Sc1": "3 In at 3.09 Å, 5 Mg (1 at 3.11, 3 at 3.12 and 1 at 3.15 Å) and 6 Sc at 3.57 Å", "Sc2": "7 Mg (1 at 3.05, 3 at 3.07 and 3 at 3.10 Å), 1 In at 3.09 Å and 6 Sc (3 at 3.57 and 3 at 3.59 Å)", "Mg1": "8 Sc (6 at 3.10 and 2 at 3.11 Å) and 6 Mg at 3.54 Å", "Mg2": "8 Sc at 3.05 to 3.15 Å, 3 Mg at 3.54 Å and 3 In at 3.61 Å", "In": "8 Sc at 3.09 Å and 6 Mg at 3.61 Å"}, "lowest_mixture_of_other_formulas": [{"formula": "Sc3In", "space_group": "P6_3/mmc", "share_of_atoms": 0.5, "formation_energy_eV_per_atom": -0.382, "structure_is_from": "the Materials Project"}, {"formula": "ScMg3", "space_group": "P6_3/mmc", "share_of_atoms": 0.5, "formation_energy_eV_per_atom": -0.033, "structure_is_from": "the Materials Project"}], "energy_above_that_mixture_meV_per_atom": 9}, "notes_on_the_results": {"notes": ["Another structure of this formula, one built by analogy with a form of Mg₃Pt₄In, in space group I4/mmm, lies 4 meV per atom below the crystal, which counts as a tie, and has nearly the same volume.", "The relaxed crystal is itself among the listed phases, one from Alexandria.", "No lower state came from starting with parallel or opposed spins."]}, "run_times": {"relaxation_and_ground_state": ["The learned potential PET-MAD, first guess at the structure, which DFT may not use (8 atoms): 10 s on 4 vCPUs (Intel Xeon).", "r²SCAN single point, 15 runs: from 7 s (8 atoms, 196 k-points, light settings) to 31 s (16 atoms, 98 k-points, spin-polarised, light settings) on 4 vCPUs (AMD EPYC), summing to 4.5 min.", "r²SCAN single point, 2 runs (16 atoms, 128 k-points, spin-polarised, light settings): 18 to 22 s each on 16 vCPUs (AMD EPYC).", "r²SCAN relaxation (8 atoms, 242 k-points, 4 steps): 8 s on 16 vCPUs (AMD EPYC).", "r²SCAN single point with band energies (8 atoms, 256 k-points, bands at 150 k-points): 7 s on 16 vCPUs (AMD EPYC).", "Together these used 33 vCPU-minutes."]}}